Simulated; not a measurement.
{"formula": "LiCrS2", "space_group": "P-3m1", "property": "relaxed structure and formation energy", "method": {"name": "r²SCAN", "program": "dft", "known_error": "On compounds other than oxides and halides in our tests, it missed measured formation enthalpies by 0.06 eV per atom and volumes by 1.6% on average. Its competing phases and elements may have used one too. Put on one zero, their energies agreed within 0.13 meV per atom in nine of ten, but about one magnetic run in fifty ended in another state."}, "notes": ["A learned potential took the relaxation's first steps, and DFT finished it. No distortion of lower symmetry was looked for, except any that an order of spins or orbitals brings, so the crystal may be unstable against one.", "The hull is built from a list of measured and predicted phases of these elements, in the same method. Most of those were relaxed by a learned potential and then loosely by DFT, which in a few left the potential's cell as it was.", "In our tests the cohesive energies of 22 transition metals missed by 0.4 eV per atom on average, and a compound carries its elements' errors in proportion.", "The formation energy is relative to bcc Li, antiferromagnetic bcc Cr and orthorhombic S₈.", "Its gap is called direct or indirect in the zone of the magnetic cell, which is 4 times as large as the crystal's primitive cell and folds its bands.", "r²SCAN can choose the wrong magnetic order, or give one to a crystal that really has none."], "caution": "Some of these results are doubtful; see the notes after them.", "structure": {"cell": {"a": 3.479, "c": 6.01}, "sites": [["Li", "1a", 0, 0, 0], ["Cr", "1b", 0, 0, 0.5], ["S", "2d", "1/3", "2/3", 0.2762]], "relaxed_in": "r²SCAN", "before_relaxation": {"source": "a measured one from the Crystallography Open Database", "space_group": "P-3m1", "cell": {"a": 3.456, "c": 6.02}, "sites": [["Li", "1a", 0, 0, 0], ["Cr", "1b", 0, 0, 0.5], ["S", "2d", "1/3", "2/3", 0.2753]]}}, "values": {"formation_energy_eV_per_atom": -1.299, "energy_above_hull_meV_per_atom": 0, "cohesive_energy_eV_per_atom": 4.04, "band_gap_eV": 1.84, "gap_is_direct": false, "least_direct_gap_eV": 1.97, "density_g_per_cm3": 3.24, "volume_Å3_per_atom": 15.75, "magnetic_order": "antiferromagnetic", "kind_of_order_is_decided_in_this_method": true, "net_moment_μB_per_formula_unit": 0.0, "dimensions_of_bonding": 3, "is_polar": false, "nearest_neighbours_Å": {"Cr–S": 2.42, "Li–S": 2.61}, "neighbours": {"Li": "6 S at 2.61 Å [LiS₆ octahedron, angles 84 to 96°]", "Cr": "6 S at 2.42 Å [CrS₆ octahedron]", "S": "3 Cr at 2.42 Å and 3 Li at 2.61 Å"}, "shortest_distances_of_other_pairs_Å": {"Li–Cr": 3.0, "Li–Li": 3.48, "Cr–Cr": 3.48}, "lowest_mixture_of_other_formulas": [{"formula": "Cr2S3", "space_group": "R-3", "share_of_atoms": 0.625, "formation_energy_eV_per_atom": -1.044, "structure_is_from": "the Materials Project"}, {"formula": "Li2S", "space_group": "Fm-3m", "share_of_atoms": 0.375, "formation_energy_eV_per_atom": -1.511, "structure_is_from": "the Materials Project"}], "energy_above_that_mixture_meV_per_atom": -80}, "measured": ["Measured at an unlisted temperature: a = 3.456 Å and c = 6.020 Å (White and Pinch, Inorganic Chemistry 9, 2581, 1970; COD 4344371). The relaxed volume is 1.2% larger. In the measured cell, the relaxed fractional coordinates put every atom within 0.01 Å of its measured place.", "The measured magnetic order is antiferromagnetic, in a 120° pattern, at low temperature (quoted by Rasch et al., arXiv:0907.4850, 2009).", "The measured ordered moment of its Cr atoms is 2.26 μB, by neutron scattering (quoted by Ushakov et al., arXiv:1210.1337, 2012).", "The measured Néel temperature is 55 K (quoted by Ushakov et al., arXiv:1210.1337, 2012).", "A real order can be non-collinear, or repeat over a longer distance than any of the few arrangements that are calculated.", "An ordered moment that is measured by neutrons includes the orbital part, and in an antiferromagnet is lowered by zero-point fluctuations of the spins, while a calculated one is the spin within a sphere.", "Measured: density 3.26 g/cm³ (ordered NiAs type, X-ray density, X-ray diffraction).", "Measured: volume 15.57 Å³/atom (diffraction)."], "notes_on_the_results": {"notes": ["Through its 6 S, Li shares faces with 2 Cr, edges with 6 Li, and corners with 12 Cr. Through its 6 S, Cr shares faces with 2 Li, edges with 6 Cr, and corners with 12 Li.", "Another structure of this formula, one built by analogy with a form of NaCrS₂, in space group R-3m, lies 11 meV per atom above the crystal.", "The relaxed crystal is itself among the listed phases, one from the Materials Project, and the Materials Project or the COD lists a sample in its space group.", "In its magnetic order, a distortion strains the crystal by up to 0.5% and shifts atoms by up to 0.03 Å, which is averaged out in the structure that is given.", "Without a U, the gap in r²SCAN of a compound with moments on an open d shell can be several times too narrow."]}, "run_times": {"relaxation_and_ground_state": ["r²SCAN single point, 14 runs: from 5 s (4 atoms, 144 k-points, light settings) to 12 s (8 atoms, 576 k-points, spin-polarised) on 4 vCPUs (AMD EPYC), summing to 1.8 min.", "r²SCAN single point, 2 runs (spin-polarised): 8 s (8 atoms, 576 k-points) and 14 s (16 atoms, 288 k-points) on 16 vCPUs (AMD EPYC).", "r²SCAN relaxation, 2 runs (spin-polarised, 6 steps): 9 s (4 atoms, 196 k-points) and 12 s (8 atoms, 64 k-points) on 4 vCPUs (AMD EPYC).", "r²SCAN relaxation (16 atoms, 32 k-points, spin-polarised, 5 steps): 13 s on 16 vCPUs (AMD EPYC).", "r²SCAN single point with band energies, 2 runs (16 atoms, 288 k-points, spin-polarised): 15 s (bands at 49 k-points) and 19 s (bands at 99 k-points) on 16 vCPUs (AMD EPYC).", "Together these used 27 vCPU-minutes."]}}